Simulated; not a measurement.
{"material": "monolayer WSSe (S side down) on Cu(111)", "family": "contacts to monolayer semiconductors", "design": {"channel": "S-down-WSSe", "contact": "Cu", "face": null}, "system": "monolayer WSSe (S side down) on Cu(111)", "channel": "WSSe (S side down)", "contact": "Cu", "contact_structure": "fcc", "contact_face": "(111)", "method": "One unstrained sheet on a slab of the contact, relaxed in r²SCAN+rVV10 by our DFT code, with 0.1 eV of Gaussian smearing, from a structure that the learned potential PET-MAD had chosen and relaxed. The free sheet's HSE06 band edges, with spin–orbit shifts from r²SCAN in VASP, are placed by the electrostatic potential at the sheet's innermost atoms. The values are the cells' weighted mean.", "check_against_measurements": {"summary": "Against published spectra of 18 monolayers on clean conductors (such as those of Bruix et al.), hole barriers were 0.20 eV off (root mean square, and 0.64 at worst), and the change from one channel to another 0.13 eV off, while three monolayer transistors' electron barriers (Xing et al. and Liu et al.) were 0.16 to 0.63 eV under the calculated ones. The change from one contact to another is much less sure: in those spectra it was 0.23 eV off, no better than predicting no change (0.20), and in devices, mostly of thicker flakes that were calculated as one sheet, it was 0.34 eV off against 0.42, a gain that rests on one laboratory's series, with only 5 of 14 large calculated changes measured at half their size or more. One more measured contact gave no result, as its relaxation didn't settle. A later comparison, with one spectrum each of MoSSe, WSSe, PtTe₂, phosphorene, arsenene and PbI₂ (such as that of Sakano et al.), was worse: their hole barriers were 0.38 eV off (0.73 for phosphorene), and a change of channel 0.41 eV, against 0.73 for predicting none. Beyond those, only the dichalcogenides of Mo and W, PtSe₂, InSe and GaSe were compared. The other properties, the metallic compounds and most of the other contacts weren't.", "properties": {"electron barrier": {"bar": "missed, with an error of 0.23 eV in a change of contact in spectra, against 0.20 for predicting no change, though it met the bar in devices and, over all the spectra, for a change of channel", "least_change_taken_as_resolved": "0.45 eV"}, "hole barrier": {"bar": "missed, with an error of 0.23 eV in a change of contact in spectra, against 0.20 for predicting no change, though it met the bar in devices and, over all the spectra, for a change of channel", "least_change_taken_as_resolved": "0.45 eV"}}, "failed": {"a barrier's change between two contacts, against spectra": "an error in a change of 0.23 eV, against a bar of 0.40 and 0.20 for predicting no change, though it beat that against devices"}}, "limits": "This is an ideal, clean and static contact to an undoped sheet, unlike a metal that is evaporated straight onto one. The free sheet's edges are moved rigidly, which leaves out the contact's screening of the gap and the mixing of their states. Barriers read from transistors can be far lower. Only pure Fe, Co and Ni have spin, and no charge density wave is looked for, though a contact's free top layer can relax into one. The sheet can shift one thin slab's work function by up to about 0.3 eV.", "notes": ["its edges are moved with the potential at its middle, so once carriers enter a band that lies on one side, the barriers can be off by about 0.3 eV"], "caution": "Some of these results are doubtful; see the notes after them.", "definitions": "The electron barrier is the sheet's conduction edge less the Fermi level, and the hole barrier the Fermi level less its valence edge. The spacing is between the two facing planes of atoms. The work of separation parts the two without letting either relax.", "free_sheet": {"structure": "Janus 2H", "lattice_A": [3.233, 3.233], "ionisation_energy_eV": 5.964, "electron_affinity_eV": 4.034}, "values": {"electron_barrier_eV": 0.401, "hole_barrier_eV": 1.529, "work_function_of_slab_underside_eV": 5.044, "vacuum_level_change_on_adding_sheet_eV": -1.277, "rigid_work_of_separation_J_per_m2": 0.805, "spacing_between_outer_planes_A": 2.426}, "cells": [{"contact_thickness": "5 planes", "contact_strains": [-0.0193, -0.0193], "area_A2": 63.36, "weight": 0.5, "values": {"electron_barrier_eV": 0.392, "hole_barrier_eV": 1.538, "work_function_of_slab_underside_eV": 5.059, "vacuum_level_change_on_adding_sheet_eV": -1.304, "rigid_work_of_separation_J_per_m2": 0.777, "spacing_between_outer_planes_A": 2.432}, "largest_force_eV_per_A": 0.003, "structure_from_learned_potential": {"cell_A": [[-1.616, 8.4, 0.0], [-6.466, -5.6, 0.0], [0.0, 0.0, 27.932]], "symbols": ["W", "S", "Se", "W", "S", "Se", "W", "S", "Se", "W", "S", "Se", "W", "S", "Se", "W", "S", "Se", "W", "S", "Se", "Cu", "Cu", "Cu", "Cu", "Cu", "Cu", "Cu", "Cu", "Cu", "Cu", "Cu", "Cu", "Cu", "Cu", "Cu", "Cu", "Cu", "Cu", "Cu", "Cu", "Cu", "Cu", "Cu", "Cu", "Cu", "Cu", "Cu", "Cu", "Cu", "Cu", "Cu", "Cu", "Cu", "Cu", "Cu", "Cu", "Cu", "Cu", "Cu", "Cu", "Cu", "Cu", "Cu", "Cu", "Cu", "Cu", "Cu", "Cu", "Cu", "Cu", "Cu", "Cu", "Cu", "Cu", "Cu", "Cu", "Cu", "Cu", "Cu", "Cu"], "positions_A": [[-5.691, -3.257, 19.217], [-5.68, -1.388, 17.678], [-5.694, -1.394, 20.919], [-7.31, -0.463, 19.216], [-7.289, 1.402, 17.68], [-7.308, 1.402, 20.917], [-4.074, -0.456, 19.232], [-4.073, 1.408, 17.698], [-4.074, 1.408, 20.932], [-5.69, 2.341, 19.232], [-5.691, 4.197, 17.678], [-5.691, 4.212, 20.919], [-0.836, -0.456, 19.217], [-0.849, 1.416, 17.679], [-0.837, 1.406, 20.919], [-2.461, 2.342, 19.232], [-2.472, 4.196, 17.68], [-2.463, 4.212, 20.917], [-4.079, 5.146, 19.217], [-4.077, 7.027, 17.681], [-4.067, 7.01, 20.917], [-0.004, 0.003, 15.249], [-0.81, 4.204, 15.249], [-1.596, 1.839, 15.315], [-2.445, -0.498, 15.316], [-3.235, -2.794, 15.249], [-2.427, 6.07, 15.236], [-3.196, 3.743, 15.32], [-4.045, 1.405, 15.341], [-4.892, -0.931, 15.308], [-5.659, -3.263, 15.237], [-5.644, 3.307, 15.311], [-6.493, 0.97, 15.315], [-6.735, 2.333, 13.23], [-5.927, -1.867, 13.23], [-0.269, 1.4, 13.23], [-1.078, -0.933, 13.23], [-3.502, 5.133, 13.23], [-1.078, 5.6, 13.23], [-1.886, 3.266, 13.23], [-2.694, 0.933, 13.23], [-3.502, -1.4, 13.23], [-4.311, -3.733, 13.23], [-4.311, 2.8, 13.23], [-5.119, 0.467, 13.23], [-5.388, 1.867, 11.155], [-4.58, -2.333, 11.155], [-7.005, 3.733, 11.155], [-7.813, 1.4, 11.155], [-2.155, 4.666, 11.155], [-6.197, -0.467, 11.155], [-7.005, -2.8, 11.155], [-1.347, 0.467, 11.155], [-2.155, -1.867, 11.155], [-4.58, 4.2, 11.155], [-2.964, 2.333, 11.155], [-3.772, 0.0, 11.155], [-4.041, 1.4, 9.075], [-4.85, 5.6, 9.075], [-5.658, 3.266, 9.075], [-6.466, 0.933, 9.075], [-0.808, 4.2, 9.075], [-4.85, -0.933, 9.075], [-5.658, -3.266, 9.075], [0.0, 0.0, 9.075], [-2.425, 6.066, 9.075], [-3.233, 3.733, 9.075], [-1.616, 1.867, 9.075], [-2.425, -0.467, 9.075], [-2.694, 0.933, 7.0], [-3.502, 5.133, 7.0], [-4.311, 2.8, 7.0], [-5.119, 0.467, 7.0], [-5.927, -1.867, 7.0], [-3.502, -1.4, 7.0], [-5.927, 4.666, 7.0], [-6.735, 2.333, 7.0], [-1.078, 5.6, 7.0], [-1.886, 3.266, 7.0], [-0.269, 1.4, 7.0], [-1.078, -0.933, 7.0]]}, "structure_after_dft": {"cell_A": [[-1.616, 8.4, 0.0], [-6.466, -5.6, 0.0], [0.0, 0.0, 27.932]], "symbols": ["W", "S", "Se", "W", "S", "Se", "W", "S", "Se", "W", "S", "Se", "W", "S", "Se", "W", "S", "Se", "W", "S", "Se", "Cu", "Cu", "Cu", "Cu", "Cu", "Cu", "Cu", "Cu", "Cu", "Cu", "Cu", "Cu", "Cu", "Cu", "Cu", "Cu", "Cu", "Cu", "Cu", "Cu", "Cu", "Cu", "Cu", "Cu", "Cu", "Cu", "Cu", "Cu", "Cu", "Cu", "Cu", "Cu", "Cu", "Cu", "Cu", "Cu", "Cu", "Cu", "Cu", "Cu", "Cu", "Cu", "Cu", "Cu", "Cu", "Cu", "Cu", "Cu", "Cu", "Cu", "Cu", "Cu", "Cu", "Cu", "Cu", "Cu", "Cu", "Cu", "Cu", "Cu"], "positions_A": [[-5.686, -3.255, 19.248], [-5.667, -1.377, 17.711], [-5.689, -1.393, 20.959], [-7.305, -0.461, 19.257], [-7.281, 1.399, 17.709], [-7.304, 1.402, 20.963], [-4.063, -0.447, 19.274], [-4.068, 1.411, 17.734], [-4.07, 1.411, 20.985], [-5.681, 2.336, 19.274], [-5.684, 4.189, 17.711], [-5.689, 4.216, 20.959], [-0.83, -0.453, 19.258], [-0.857, 1.424, 17.712], [-0.83, 1.412, 20.96], [-2.463, 2.346, 19.275], [-2.477, 4.199, 17.71], [-2.46, 4.219, 20.964], [-4.073, 5.15, 19.257], [-4.068, 7.038, 17.71], [-4.06, 7.015, 20.963], [0.01, -0.003, 15.238], [-0.813, 4.191, 15.238], [-1.591, 1.831, 15.315], [-2.439, -0.496, 15.311], [-3.237, -2.79, 15.238], [-2.425, 6.066, 15.225], [-3.2, 3.739, 15.312], [-4.043, 1.402, 15.365], [-4.893, -0.937, 15.308], [-5.657, -3.267, 15.219], [-5.641, 3.307, 15.308], [-6.486, 0.959, 15.305], [-6.735, 2.333, 13.215], [-5.927, -1.867, 13.215], [-0.269, 1.4, 13.215], [-1.078, -0.933, 13.215], [-3.502, 5.133, 13.215], [-1.078, 5.6, 13.215], [-1.886, 3.266, 13.215], [-2.694, 0.933, 13.215], [-3.502, -1.4, 13.215], [-4.311, -3.733, 13.215], [-4.311, 2.8, 13.215], [-5.119, 0.467, 13.215], [-5.388, 1.867, 11.14], [-4.58, -2.333, 11.14], [-7.005, 3.733, 11.14], [-7.813, 1.4, 11.14], [-2.155, 4.666, 11.14], [-6.197, -0.467, 11.14], [-7.005, -2.8, 11.14], [-1.347, 0.467, 11.14], [-2.155, -1.867, 11.14], [-4.58, 4.2, 11.14], [-2.964, 2.333, 11.14], [-3.772, 0.0, 11.14], [-4.041, 1.4, 9.064], [-4.85, 5.6, 9.064], [-5.658, 3.266, 9.064], [-6.466, 0.933, 9.064], [-0.808, 4.2, 9.064], [-4.85, -0.933, 9.064], [-5.658, -3.266, 9.064], [0.0, 0.0, 9.064], [-2.425, 6.066, 9.064], [-3.233, 3.733, 9.064], [-1.616, 1.867, 9.064], [-2.425, -0.467, 9.064], [-2.694, 0.933, 6.988], [-3.502, 5.133, 6.988], [-4.311, 2.8, 6.988], [-5.119, 0.467, 6.988], [-5.927, -1.867, 6.988], [-3.502, -1.4, 6.988], [-5.927, 4.666, 6.988], [-6.735, 2.333, 6.988], [-1.078, 5.6, 6.988], [-1.886, 3.266, 6.988], [-0.269, 1.4, 6.988], [-1.078, -0.933, 6.988]]}}, {"contact_thickness": "6 planes", "contact_strains": [-0.0193, -0.0193], "area_A2": 63.36, "weight": 0.5, "values": {"electron_barrier_eV": 0.41, "hole_barrier_eV": 1.52, "work_function_of_slab_underside_eV": 5.03, "vacuum_level_change_on_adding_sheet_eV": -1.251, "rigid_work_of_separation_J_per_m2": 0.833, "spacing_between_outer_planes_A": 2.419}, "largest_force_eV_per_A": 0.004, "structure_from_learned_potential": {"cell_A": [[-1.616, 8.4, 0.0], [-6.466, -5.6, 0.0], [0.0, 0.0, 30.022]], "symbols": ["W", "S", "Se", "W", "S", "Se", "W", "S", "Se", "W", "S", "Se", "W", "S", "Se", "W", "S", "Se", "W", "S", "Se", "Cu", "Cu", "Cu", "Cu", "Cu", "Cu", "Cu", "Cu", "Cu", "Cu", "Cu", "Cu", "Cu", "Cu", "Cu", "Cu", "Cu", "Cu", "Cu", "Cu", "Cu", "Cu", "Cu", "Cu", "Cu", "Cu", "Cu", "Cu", "Cu", "Cu", "Cu", "Cu", "Cu", "Cu", "Cu", "Cu", "Cu", "Cu", "Cu", "Cu", "Cu", "Cu", "Cu", "Cu", "Cu", "Cu", "Cu", "Cu", "Cu", "Cu", "Cu", "Cu", "Cu", "Cu", "Cu", "Cu", "Cu", "Cu", "Cu", "Cu", "Cu", "Cu", "Cu", "Cu", "Cu", "Cu", "Cu", "Cu", "Cu", "Cu", "Cu", "Cu"], "positions_A": [[-5.689, -3.257, 21.307], [-5.678, -1.388, 19.768], [-5.692, -1.394, 23.008], [-7.307, -0.463, 21.306], [-7.286, 1.402, 19.769], [-7.306, 1.402, 23.006], [-4.072, -0.456, 21.321], [-4.071, 1.408, 19.787], [-4.072, 1.408, 23.022], [-5.688, 2.341, 21.321], [-5.689, 4.198, 19.767], [-5.689, 4.212, 23.008], [-0.834, -0.456, 21.306], [-0.847, 1.416, 19.768], [-0.835, 1.407, 23.008], [-2.458, 2.342, 21.322], [-2.47, 4.197, 19.77], [-2.461, 4.213, 23.007], [-4.077, 5.146, 21.306], [-4.075, 7.027, 19.77], [-4.065, 7.01, 23.007], [-0.004, 0.003, 17.338], [-0.81, 4.204, 17.338], [-1.596, 1.839, 17.403], [-2.445, -0.498, 17.406], [-3.235, -2.794, 17.338], [-2.428, 6.07, 17.325], [-3.196, 3.743, 17.409], [-4.045, 1.406, 17.43], [-4.892, -0.931, 17.397], [-5.659, -3.262, 17.326], [-5.644, 3.307, 17.4], [-6.492, 0.97, 17.404], [-6.735, 2.333, 15.318], [-5.927, -1.867, 15.318], [-0.269, 1.4, 15.318], [-1.078, -0.933, 15.318], [-3.502, 5.133, 15.318], [-1.078, 5.6, 15.318], [-1.886, 3.266, 15.318], [-2.694, 0.933, 15.318], [-3.502, -1.4, 15.318], [-4.311, -3.733, 15.318], [-4.311, 2.8, 15.318], [-5.119, 0.467, 15.318], [-5.388, 1.867, 13.24], [-4.58, -2.333, 13.24], [-7.005, 3.733, 13.24], [-7.813, 1.4, 13.24], [-2.155, 4.666, 13.24], [-6.197, -0.467, 13.24], [-7.005, -2.8, 13.24], [-1.347, 0.467, 13.24], [-2.155, -1.867, 13.24], [-4.58, 4.2, 13.24], [-2.964, 2.333, 13.24], [-3.772, 0.0, 13.24], [-4.041, 1.4, 11.156], [-4.85, 5.6, 11.156], [-5.658, 3.266, 11.156], [-6.466, 0.933, 11.156], [-0.808, 4.2, 11.156], [-4.85, -0.933, 11.156], [-5.658, -3.266, 11.156], [0.0, 0.0, 11.156], [-2.425, 6.066, 11.156], [-3.233, 3.733, 11.156], [-1.616, 1.867, 11.156], [-2.425, -0.467, 11.156], [-2.694, 0.933, 9.075], [-3.502, 5.133, 9.075], [-4.311, 2.8, 9.075], [-5.119, 0.467, 9.075], [-5.927, -1.867, 9.075], [-3.502, -1.4, 9.075], [-5.927, 4.666, 9.075], [-6.735, 2.333, 9.075], [-1.078, 5.6, 9.075], [-1.886, 3.266, 9.075], [-0.269, 1.4, 9.075], [-1.078, -0.933, 9.075], [-1.347, 0.467, 7.0], [-2.155, 4.666, 7.0], [-2.964, 2.333, 7.0], [-3.772, 0.0, 7.0], [-4.58, -2.333, 7.0], [-3.772, 6.533, 7.0], [-4.58, 4.2, 7.0], [-5.388, 1.867, 7.0], [-6.197, -0.467, 7.0], [-7.005, -2.8, 7.0], [-7.005, 3.733, 7.0], [-7.813, 1.4, 7.0]]}, "structure_after_dft": {"cell_A": [[-1.616, 8.4, 0.0], [-6.466, -5.6, 0.0], [0.0, 0.0, 30.022]], "symbols": ["W", "S", "Se", "W", "S", "Se", "W", "S", "Se", "W", "S", "Se", "W", "S", "Se", "W", "S", "Se", "W", "S", "Se", "Cu", "Cu", "Cu", "Cu", "Cu", "Cu", "Cu", "Cu", "Cu", "Cu", "Cu", "Cu", "Cu", "Cu", "Cu", "Cu", "Cu", "Cu", "Cu", "Cu", "Cu", "Cu", "Cu", "Cu", "Cu", "Cu", "Cu", "Cu", "Cu", "Cu", "Cu", "Cu", "Cu", "Cu", "Cu", "Cu", "Cu", "Cu", "Cu", "Cu", "Cu", "Cu", "Cu", "Cu", "Cu", "Cu", "Cu", "Cu", "Cu", "Cu", "Cu", "Cu", "Cu", "Cu", "Cu", "Cu", "Cu", "Cu", "Cu", "Cu", "Cu", "Cu", "Cu", "Cu", "Cu", "Cu", "Cu", "Cu", "Cu", "Cu", "Cu", "Cu"], "positions_A": [[-5.683, -3.254, 21.324], [-5.664, -1.376, 19.787], [-5.687, -1.393, 23.036], [-7.302, -0.46, 21.333], [-7.278, 1.4, 19.785], [-7.302, 1.403, 23.04], [-4.061, -0.447, 21.351], [-4.065, 1.412, 19.811], [-4.067, 1.412, 23.062], [-5.679, 2.337, 21.35], [-5.682, 4.189, 19.787], [-5.686, 4.218, 23.036], [-0.828, -0.452, 21.333], [-0.855, 1.425, 19.788], [-0.827, 1.413, 23.037], [-2.46, 2.347, 21.352], [-2.474, 4.199, 19.786], [-2.457, 4.22, 23.04], [-4.07, 5.151, 21.333], [-4.065, 7.04, 19.786], [-4.057, 7.015, 23.04], [0.01, -0.004, 17.326], [-0.814, 4.192, 17.326], [-1.59, 1.83, 17.404], [-2.439, -0.498, 17.401], [-3.237, -2.79, 17.326], [-2.425, 6.066, 17.314], [-3.2, 3.739, 17.402], [-4.043, 1.402, 17.455], [-4.894, -0.937, 17.397], [-5.657, -3.267, 17.306], [-5.64, 3.308, 17.398], [-6.487, 0.959, 17.395], [-6.735, 2.333, 15.304], [-5.927, -1.867, 15.304], [-0.269, 1.4, 15.304], [-1.078, -0.933, 15.304], [-3.502, 5.133, 15.304], [-1.078, 5.6, 15.304], [-1.886, 3.266, 15.304], [-2.694, 0.933, 15.304], [-3.502, -1.4, 15.304], [-4.311, -3.733, 15.304], [-4.311, 2.8, 15.304], [-5.119, 0.467, 15.304], [-5.388, 1.867, 13.228], [-4.58, -2.333, 13.228], [-7.005, 3.733, 13.228], [-7.813, 1.4, 13.228], [-2.155, 4.666, 13.228], [-6.197, -0.467, 13.228], [-7.005, -2.8, 13.228], [-1.347, 0.467, 13.228], [-2.155, -1.867, 13.228], [-4.58, 4.2, 13.228], [-2.964, 2.333, 13.228], [-3.772, 0.0, 13.228], [-4.041, 1.4, 11.152], [-4.85, 5.6, 11.152], [-5.658, 3.266, 11.152], [-6.466, 0.933, 11.152], [-0.808, 4.2, 11.152], [-4.85, -0.933, 11.152], [-5.658, -3.266, 11.152], [0.0, 0.0, 11.152], [-2.425, 6.066, 11.152], [-3.233, 3.733, 11.152], [-1.616, 1.867, 11.152], [-2.425, -0.467, 11.152], [-2.694, 0.933, 9.072], [-3.502, 5.133, 9.072], [-4.311, 2.8, 9.072], [-5.119, 0.467, 9.072], [-5.927, -1.867, 9.072], [-3.502, -1.4, 9.072], [-5.927, 4.666, 9.072], [-6.735, 2.333, 9.072], [-1.078, 5.6, 9.072], [-1.886, 3.266, 9.072], [-0.269, 1.4, 9.072], [-1.078, -0.933, 9.072], [-1.347, 0.467, 7.002], [-2.155, 4.666, 7.002], [-2.964, 2.333, 7.002], [-3.772, 0.0, 7.002], [-4.58, -2.333, 7.002], [-3.772, 6.533, 7.002], [-4.58, 4.2, 7.002], [-5.388, 1.867, 7.002], [-6.197, -0.467, 7.002], [-7.005, -2.8, 7.002], [-7.005, 3.733, 7.002], [-7.813, 1.4, 7.002]]}}], "notes_on_the_results": {"notes": ["the sheet is polar, so its ionisation energy and affinity are those of the side that faces the contact; on the free sheet's far side the vacuum level differs from that side's by −0.71 eV, in r²SCAN", "some of the sheet's atoms lie about a bond's length from the contact's, so mixed states may lie in its gap"]}, "run_times": ["starting structure from the learned potential PET-MAD, 2 runs (81 to 93 atoms): 34 to 35 s each on 16 vCPUs (Intel Xeon).", "r²SCAN+rVV10 relaxation in our DFT code, 2 runs (81 to 93 atoms): 607 to 853 s each on 16 vCPUs (AMD EPYC).", "r²SCAN+rVV10 single point in our DFT code, 2 runs (81 to 93 atoms): 236 to 283 s each on 60 vCPUs (AMD EPYC).", "r²SCAN+rVV10 single points on the whole and its two parts in our DFT code, 2 runs (81 to 93 atoms): 211 to 405 s each on 16 vCPUs (AMD EPYC, Intel Xeon)."]}